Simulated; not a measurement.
{"formula": "AlTe", "space_group": "R-3m", "property": "relaxed structure and formation energy", "method": {"name": "r²SCAN+rVV10", "program": "dft", "known_error": "On layered crystals in our tests, it missed measured formation enthalpies by 0.08 eV per atom and volumes by 1.9% on average. Its competing phases and elements may have used any of our builds. Put on one zero, their energies agreed within 0.13 meV per atom in nine of ten, but about one magnetic run in fifty ended in another state."}, "notes": ["A learned potential took the relaxation's first steps, and DFT finished it. No distortion of lower symmetry was looked for, except any that an order of spins or orbitals brings, so the crystal may be unstable against one.", "The values with spin–orbit coupling rest on a further run, with no atom moved. All the others leave it out.", "The hull is built from a list of measured and predicted phases of these elements, in the same method. Most of those were relaxed by a learned potential and then loosely by DFT, which in a few left the potential's cell as it was.", "The formation energy is relative to fcc Al and trigonal Te.", "The gap in r²SCAN+rVV10 is typically 20 to 30% too narrow, by our tests."], "values": {"formation_energy_eV_per_atom": -0.438, "energy_above_hull_meV_per_atom": 4, "cohesive_energy_eV_per_atom": 3.56, "band_gap_eV": 1.22, "gap_is_direct": false, "least_direct_gap_eV": 2.0, "density_g_per_cm3": 4.09, "volume_Å3_per_atom": 31.36, "magnetic_order": "none", "formation_energy_with_spin_orbit_eV_per_atom": -0.429, "band_gap_with_spin_orbit_eV": 1.15, "least_direct_gap_with_spin_orbit_eV": 1.95, "dimensions_of_bonding": 2, "is_polar": false, "nearest_neighbours_Å": {"Al–Al": 2.55, "Al–Te": 2.68}, "neighbours": {"Al": "1 Al at 2.55 Å and 3 Te at 2.68 Å [AlTe₃, with angles of 100°]", "Te": "3 Al at 2.68 Å"}, "lowest_mixture_of_other_formulas": [{"formula": "Al7Te10", "space_group": "R32", "share_of_atoms": 0.85, "formation_energy_eV_per_atom": -0.52, "structure_is_from": "the Materials Project"}, {"formula": "Al", "share_of_atoms": 0.15}], "energy_above_that_mixture_meV_per_atom": 4}, "structure": {"cell": {"a": 4.095, "c": 25.916}, "sites": [["Al", "6c", 0, 0, 0.0492], ["Te", "6c", 0, 0, 0.2356]], "relaxed_in": "r²SCAN+rVV10", "before_relaxation": {"source": "a guess, made by putting other elements into a known structure and scaling its cell", "space_group": "R-3m", "cell": {"a": 4.178, "c": 27.783}, "sites": [["Al", "6c", 0, 0, 0.0508], ["Te", "6c", 0, 0, 0.2381]]}}, "notes_on_the_results": {"notes": ["Through its 3 Te, Al shares corners with 6 Al (Al–Te–Al 100°).", "The strongest bonds, judged by their lengths, form layers, and the shortest contact between those is Te–Te at 4.29 Å.", "Another structure of this formula, one built by analogy with a form of GaTe, in space group C2/m, lies 1 meV per atom below the crystal, which counts as a tie, and has nearly the same volume.", "No moments survive from a start with parallel spins.", "The band gap is indirect, from the zone-boundary point k = (0, 0, 1.5) to the zone-boundary point k = (0, 0.5, 1). The least direct gap lies at the zone-boundary point k = (0, 0, 1.5). Here k is in the reciprocal axes of the conventional cell."]}, "run_times": {"relaxation_and_ground_state": ["The learned potential PET-MAD, first guess at the structure, which DFT may not use (4 atoms): 11 s on 4 vCPUs (Intel Xeon).", "r²SCAN+rVV10 single point, 2 runs (4 atoms): 4 s (50 k-points) and 18 s (100 k-points, spin-polarised) on 4 vCPUs (Intel Xeon).", "r²SCAN+rVV10 relaxation, 2 runs (4 atoms): 9 s (100 k-points, 7 steps) and 9 s (392 k-points, 3 steps) on 4 vCPUs (Intel Xeon).", "r²SCAN+rVV10 single point with band energies, 2 runs (4 atoms, 100 k-points): 6 s (bands at 50 k-points) and 6 s (bands at 8 k-points) on 4 vCPUs (Intel Xeon).", "r²SCAN+rVV10+SOC single point with band energies (4 atoms, 50 k-points, bands at 9 k-points): 6 s on 4 vCPUs (Intel Xeon).", "Together these used 4.6 vCPU-minutes."]}}